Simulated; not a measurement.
{"formula": "CuC3NH4I", "space_group": "P-1", "property": "self-trapping of a carrier as a small polaron", "of": {"carrier": "electron"}, "method": {"name": "r²SCAN+rVV10 supercell at one k-point, searched from several distortions in PBEsol, with the carrier's self-interaction avoided by taking its energy from an orbital of the distorted, neutral cell and its forces from a run with a twentieth of it, and corrected for the cell's size", "program": "VASP 6.6.1, with our DFT code for the permittivities, and pydefect 0.10.1 for the correction", "known_error": "In 34 cases in oxides and halides, of which only three were free holes, it agreed with measurement on whether a carrier traps itself."}, "notes": ["The values leave out spin–orbit coupling.", "The remaining notes are on the crystal's structure and ground state.", "Another structure of this formula may hold other molecules, as an isomer does, and then isn't a form of the same compound.", "r²SCAN binds monovalent Cu in halides too weakly against divalent Cu and the metal, by 0.3 to 0.5 eV for each Cu atom in our tests against measurement. So it makes the real CuCl, CuBr and CuI unstable, and halides with less Cu too stable.", "r²SCAN+rVV10 puts Cu's and Ag's filled d levels too high, so such a compound's gap is typically 0.6 to 1.1 eV too narrow, and can close."], "caution": "Some of these results are doubtful; see the notes after them.", "values": {"trapping_energy_eV": null}, "structure": {"cell": {"a": 4.204, "b": 7.983, "c": 8.173, "alpha": 111.43, "beta": 102.87, "gamma": 93.07}, "sites": [["N", "2i", 0.1155, 0.1502, 0.1651], ["H", "2i", 0.1502, -0.0078, 0.7299], ["H", "2i", 0.2705, 0.4176, 0.032], ["H", "2i", 0.3819, 0.6455, 0.8532], ["H", "2i", 0.5077, 0.2731, 0.9037], ["Cu", "2i", 0.2769, 0.3587, 0.404], ["C", "2i", 0.0817, 0.9958, 0.8513], ["C", "2i", 0.1998, 0.1461, 0.0137], ["C", "2i", 0.4131, 0.3055, 0.0239], ["I", "2i", 0.1716, 0.6832, 0.407]], "relaxed_in": "r²SCAN+rVV10", "starting_structure": "a measured one from the Crystallography Open Database"}, "ground_state": {"method": "r²SCAN+rVV10", "program": "our DFT code", "energy_above_hull_meV_per_atom": 189, "magnetic_order": "none"}, "notes_on_the_results": {"notes": ["The supercell has 100 atoms, and its images lie 10.3 Å apart. In that cell, at one mean-value k-point, away from Γ, VASP relaxed five starting distortions with PBEsol, and then with r²SCAN+rVV10 the two lowest that stayed localised and the likeliest that didn't. In r²SCAN+rVV10, at that k-point, the undistorted cell's lowest empty orbital is 53% on N, 23% on C and 19% on Cu, counting only what lies within spheres about the atoms, which would miss much of it if it is s-like. The electron's level is the energy of the lowest empty orbital of the distorted, neutral cell.", "The numbers below aren't settled, and the electron may not be trapped at all, since it is spread over many atoms, and bound only by the correction for the cell's size.", "A localised electron gains only 0.04 eV over a free one at the conduction-band bottom, which is too little to tell whether it traps itself. Its level lies 0.17 eV below that edge, and the distortion costs 0.13 eV of that. But little of this electron lies on any one atom. Beside defects, such electrons came out up to 1 eV deeper than in HSE06, so it may really be free. In this small cell the electron is on the verge of spreading out, so these numbers are for the lowest-energy structure in which it stayed localised. The true polaron may be a little wider, with a slightly different energy, and its level's depth is less certain than usual.", "16% of its orbital is on one N, with 16% on another N nearby. The first N's 2 bonds to C, of 1.35 Å, lengthen by 0.02 Å, and its bond to Cu, of 1.99 Å, shortens by 0.01 Å. Farther out, four H at 3.36 to 4.52 Å move most, by 0.09 to 0.11 Å.", "These energies already include pydefect's correction for the cell's small size, mostly for the ions' polarisation beyond it. It lowers the electron's energy by 0.05 eV and deepens its level by 0.12 eV, but those parts depend on the supercell, and only the totals belong to the crystal. The correction uses a high-frequency permittivity of 3.6 to 5.0 by axis, and a static permittivity of 4.2 to 5.9 by axis.", "Starting from a distortion around Cu or C didn't leave the electron there in PBEsol.", "Hopping barrier: 0.00 eV, too small to resolve, since the electron's energy is about as low at a hop's midpoint as at its ends. The hop that was calculated, between equivalent sites, moves the centre of the pair 4.20 Å. Tunnelling is left out. In our one comparison with a measured barrier for an electron, in LiNbO₃, this method's was 0.26 eV too low.", "The remaining notes are on the crystal's structure and ground state.", "Its volume ends 6% smaller than in the measured structure from which it began. The calculation leaves out thermal and zero-point expansion.", "Another structure of this formula, a measured one (COD 7217320) in space group Pcca, lies 5 meV per atom below the crystal."]}, "run_times": {"this_property": ["Our DFT code, r²SCAN single point (20 atoms, 48 k-points): 27 s on 4 vCPUs (Intel Xeon).", "Our DFT code, r²SCAN single point (20 atoms, 168 k-points): 22 s on 16 vCPUs (Intel Xeon).", "Our DFT code, r²SCAN single point with band energies, 3 runs (20 atoms, 48 k-points): from 8 s (bands at 30 k-points) to 12 s (bands at 170 k-points) on 16 vCPUs (Intel Xeon), summing to 31 s.", "Our DFT code, r²SCAN DFPT Γ-point phonons, permittivity and Born charges with their ground state (20 atoms, 112 k-points, further k-points of its own for the field's response): 2.0 min on 16 vCPUs (Intel Xeon).", "pydefect, finite-size charge corrections, 8 runs: 2 to 7 s each on 4 vCPUs (AMD EPYC), summing to 39 s."]}}